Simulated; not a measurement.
{"defect": "a vacancy of O", "passivant": "F", "place": "0.7 Å into the amorphous Al₂O₃ from interface 1, amorphous InGaZn₄O₇ under amorphous Al₂O₃", "stack": "amorphous Al₂O₃ on amorphous InGaZn₄O₇", "series": ["the passivants of one O vacancy (at O94, a vacancy of O) in a stack of amorphous Al₂O₃ on amorphous InGaZn₄O₇, by the passivant", "F at the O vacancy of amorphous Al₂O₃ in a stack of amorphous Al₂O₃ on amorphous InGaZn₄O₇, by its depth at interface 1, amorphous InGaZn₄O₇ under amorphous Al₂O₃"], "model": "The clean cell has 273 atoms and is 11.0 × 11.0 Å in the plane. It repeats 14 Å of amorphous InGaZn₄O₇ and 11 Å of amorphous Al₂O₃, with no vacuum. The periodic stack has 14 Å of amorphous InGaZn₄O₇ and 11 Å of amorphous Al₂O₃, with two abrupt interfaces and no hydrogen. Both glasses were melted and quenched together, with walls to keep their cations from mixing, on the learned potential NEP89, and then annealed on the learned potential PET-MAD, while a restraint kept the layers from polarising along the normal. This one was chosen from 10 that r²SCAN relaxed, by their energies, gaps, built-in fields and odd coordinations. r²SCAN aged it by keeping whichever of 490 local disturbances lowered it, and relaxed its atoms and its period at a fixed area. The disorder of so small a cell leaves a built-in field of about 0.6 V/nm in the amorphous Al₂O₃, in r²SCAN. It is one model of many possible local structures.", "method": "Plane-wave PAW DFT in our DFT code, with waves that fade out about a cutoff of 510 eV and end at 561, the one k-point (¼, ¼, ¼) and 0.01 eV of Gaussian smearing. The meta-GGA r²SCAN and the screened hybrid HSE06 each relaxed all the atoms, at a fixed lattice. The learned potential PET-MAD, which knows no charge, relaxed 100 starts of the bare defect and 48 with the passivant, and proposed their forms. Rough neutral single points, and then the relaxed states' orbitals, suggested which charges could be stable with the Fermi level between about -0.1 and 4.1 eV on HSE06's scale below. No charge past ±4 was tried, nor past ±2 in a cell that differs from the clean one only by an O atom or an added H. r²SCAN relaxed the likeliest forms, and any that were built by rule, with the charge +2, +1 or 0 when bare and +1 or 0 with the passivant. In each charge that the bare defect or the passivated one held, it also relaxed any new form among the lowest two that another learned potential found from those forms and 32 or more distortions. For the bare and the passivated defect that search had two rounds, whose starts and forms are counted together, repeats included. The second had more and other distortions, and handed up to twice as many forms to r²SCAN. HSE06 relaxed the lowest of them, and further starts. Each charge's lowest state was then solved again with a free spin and a search for lower electronic states. A charge counts only if it stays at the defect, and its periodic images are removed by this study's own solution of Komsa and Pasquarello's model for layered dielectrics. The single points are only of the charges that HSE06 holds. So small a cell can't show a shallow level. A layer's band edges are calculated apart, in the same functional on a k-mesh, and lined up by the potential at its inner atoms. They are the bulk material's, and lack a thin layer's confinement, though a monolayer's are those of the lone sheet. A crystal's have r²SCAN's shift from spin–orbit coupling, which nothing else has, and a glass's lie in the tails of its bands. No energy has vibrations or temperature.", "known_errors": "Against 10 measured activation energies of H₂'s reaction with dangling bonds and of the H's loss, with zero-point terms, HSE06 was 0.35 eV off on average (16% of their size). That missed our marks, but beat predicting no change between like cases. The others' mean misses were: HISS 0.36 eV (17%), r²SCAN 0.39 eV (18%). At the Si and Ge of a channel, its barriers counted from H₂ in the gas were on average 0.33 eV too low (21%), and its energies to free an H atom 0.48 eV too high (18%). Some of the measured barriers count from H₂ dissolved in the oxide, which could move that first error by 0.1 eV (6%) either way. Those are all in Si, SiGe, SiC or SiO₂, and no other material's, passivant's or step's energy was checked. r²SCAN's anharmonic X–H stretches were on average 2.6% from 12 measured ones, some of them on free surfaces. That failed our check, as it did no better between like cases than predicting no change. Against 10 measured levels of dangling bonds at Si and SiC under SiO₂, HSE06 was 0.58 eV off on average (28% of the gap). That failed our check, as it did no better between like cases than predicting no change. On Si its +1/0 levels were on average 0.31 eV too low (28%), and its 0/−1 levels 0.13 eV too high (12%). On SiC those of a C adatom over a second-layer C, which may not be the measured centre, were 2.01 eV too high (62%). Against 46 measured levels of main-group defects in bulk crystals, placed in the middle of such stacks' channels, HSE06 gave a value for 43, and was 0.13 eV off on average (7% of the gap). That missed our marks, but beat predicting no change between like cases. Against 24 measured levels of transition metals placed likewise, HSE06 was 0.18 eV off on average (13% of the gap). That passed our check. Against 9 measured levels in insulators, which are less surely assigned, HSE06 gave a value for 7, and was 0.54 eV off on average (8% of the insulator's calculated gap), mostly too low. That missed our marks, but beat predicting no change between like cases. Against 36 measured valence offsets at insulators, HSE06 was 0.73 eV off on average (36% of their size), mostly too low. That missed our marks, but beat predicting no change between like cases. HSE06's isotropic hyperfine couplings were a median of 22% from 9 measured ones. That missed our marks, but beat predicting no change between like cases. A 4×4 k-mesh moved r²SCAN's formation energies of seven defects by up to 0.03 eV (about 1%) in a stack on Si that is 12 Å wide, and a Si vacancy's by 0.18 eV (about 5%) in one of 11 Å. The search for forms had one round unless the method says two, and it can miss a lower one, above all in a glass. After one round, a harder search put some charge over 0.1 eV lower in r²SCAN in 18 of 70 random defects, by 0.55 eV on average (19% of those formation energies) and up to 1.3. After two, a third round did so in 8 of 50 others, by 0.47 eV on average (23% of those formation energies) and up to 1.0. A state with fewer than two unpaired electrons had our DFT code's light search for lower electronic states, and its standard one lowered none of 180 such states. In 139 defects, VASP's r²SCAN levels on the same structures differed by 0.02 eV on average (0.8% of the first layer's HSE06 gap). In 73 cases drawn at random, a wider search from another seed found a passivated form over 0.1 eV lower in r²SCAN for 21, by up to 3.44 eV (74% of its binding energy). In 69 cases, VASP's r²SCAN binding energy on the same structures differed by 0.03 eV on average (0.5%).", "notes": ["The lone interstitial: In HSE06's charge 0 it brings the new bonds Al148–F274 and Al164–F274. In HSE06's charge −1 it brings the new bonds Zn48–O87, Al148–F274 and Al164–F274. ", "In HSE06 the valence band of amorphous Al₂O₃ reaches into the gap of amorphous InGaZn₄O₇, to 0.11 eV, so a level or a Fermi level under that lies in that band.", "Bare: In HSE06 these atoms have left their sites in the clean stack, by up to 2.1 Å: in charge +2, +1 and 0, Al163. The energies and levels of such a charge include that rearrangement.", "Bare: In charge +2 the atoms ended in different forms in HSE06 and r²SCAN, so part of their difference is one of structure.", "Bare: No vacancy was annealed. An ionic glass can close up around an ionised one, so charge +2 may reach lower forms, which would raise its levels. In two bulk cells of amorphous IGZO, anneals gained 0.5 to 0.9 eV, though much of that may have been the glass's own ageing.", "Bare: The defect may have further levels in its own layer's wider gap, since a charge whose orbital lies in the bands of amorphous InGaZn₄O₇ can't be kept on it here.", "Bare: At a level outside the gap of amorphous InGaZn₄O₇, one of the two charges would in time give its carrier to those bands. It stays at the defect here, since this thin cell's gap is wider or its own atoms hold it.", "With the passivant: Other charges were tried only in r²SCAN, which gave none that HSE06 took up. This cell can't show a shallow level.", "With the passivant: The defect may have further levels in its own layer's wider gap, since a charge whose orbital lies in the bands of amorphous InGaZn₄O₇ can't be kept on it here."], "conventions": "Edges, levels and orbitals count from each functional's own valence edge of amorphous InGaZn₄O₇, where that layer comes nearest to the bare defect, though a lone interstitial inside that layer counts from the edge at its own place. A built-in field makes that edge vary with depth, which moves any energy that changes the charge. A binding energy is what it takes to remove the passivant, and a reaction energy is negative where passivation gives energy off. An energy at an edge or at mid-gap has the Fermi level there in amorphous InGaZn₄O₇, and each defect in its lowest held charge. Atoms keep their numbers in the clean stack, added ones follow those, and z runs across the layers. Each near atom is at its periodic image nearest the defect, so a bond may cross the cell's edge. An IAO charge is an atom's charge in our DFT code's intrinsic atomic orbitals.", "band_edges_eV": {"HSE06": {"amorphous InGaZn₄O₇": {"valence": 0.0, "conduction": 2.47}, "amorphous Al₂O₃": {"valence": 0.11, "conduction": 5.54}}, "HISS": {"amorphous InGaZn₄O₇": {"valence": 0.0, "conduction": 3.4}, "amorphous Al₂O₃": {"valence": 0.02, "conduction": 6.53}}, "TASK": {"amorphous InGaZn₄O₇": {"valence": 0.0, "conduction": 2.25}, "amorphous Al₂O₃": {"valence": -0.03, "conduction": 6.09}}, "r²SCAN": {"amorphous InGaZn₄O₇": {"valence": 0.0, "conduction": 1.32}, "amorphous Al₂O₃": {"valence": 0.06, "conduction": 4.43}}}, "binding_energy_eV": {"against a free F atom": {"with both in charge +1": {"HSE06": 6.73, "HISS": 7.02, "r²SCAN": 6.86}, "at the valence edge": {"HSE06": 2.8, "HISS": 2.43, "r²SCAN": 3.91}, "at mid-gap": {"HSE06": 4.03, "HISS": 4.13, "r²SCAN": 4.57}, "at the conduction edge": {"HSE06": 5.27, "HISS": 5.83, "r²SCAN": 5.23}}, "against interstitial F, as found at one place 3.7 Å into the amorphous Al₂O₃": {"at the valence edge, where HSE06 gives that the charge 0": {"r²SCAN": 1.66}, "at mid-gap, where HSE06 gives that the charge −1": {"r²SCAN": 1.66}, "at the conduction edge, where HSE06 gives that the charge −1": {"r²SCAN": 1.66}}}, "reaction_energy_at_mid-gap_eV": {"exchanging atoms with F₂ molecules": {"HSE06": -3.26, "HISS": -3.48, "r²SCAN": -3.72}}, "effect on the gap of amorphous InGaZn₄O₇": {"bare, it has the charge +2 across the gap, as a fixed charge or an ionised donor; with the passivant, it has the charge +1 across the gap, as a fixed charge or an ionised donor": ["HSE06", "HISS", "r²SCAN"]}, "lowest_held_charges_as_the_Fermi_level_rises_through_that_gap": {"bare": {"HSE06": ["+2"], "HISS": ["+2"], "TASK": ["+2"], "r²SCAN": ["+2"]}, "passivated": {"HSE06": ["+1"], "HISS": ["+1"], "r²SCAN": ["+1"]}}, "charge_transition_levels_eV": {"bare": {"+2/+1, which are never the lowest together in HSE06": {"HSE06": 3.93, "HISS": 4.59, "TASK": 3.06, "r²SCAN": 2.95}, "+2/0": {"HSE06": 3.21, "HISS": 3.84, "TASK": 2.41, "r²SCAN": 2.26}, "+1/0, which are never the lowest together in HSE06": {"HSE06": 2.48, "HISS": 3.1, "TASK": 1.77, "r²SCAN": 1.56}}, "passivated": "No deep level was found."}, "agreement_of_the_functionals": {"spread_of_the_binding_energy_at_mid-gap": "0.54 eV, or 13% of HSE06's binding energy", "all_give_the_reaction_with_the_elements_one_sign": true, "all_give_one_effect_on_the_gap": true}, "bare_at_mid-gap_in_HSE06": [{"charge": "+2", "net_spin_moment_mu_B": 0, "atoms": [{"atom": "Al163", "bonds_angstrom": {"O245": 1.711, "O257": 1.756, "O228": 1.773, "O239": 1.786}, "bond_angles_degrees": [95.0, 106.6, 106.8, 111.0, 118.1, 118.6], "iao_charge": 1.26, "iao_charge_in_the_clean_stack": 1.3}, {"atom": "Al157", "bonds_angstrom": {"O137": 1.691, "O247": 1.723, "O265": 1.776, "O230": 1.806}, "bond_angles_degrees": [101.3, 104.1, 107.0, 108.4, 116.9, 119.8], "iao_charge": 1.3, "iao_charge_in_the_clean_stack": 1.29}, {"atom": "Zn48", "bonds_angstrom": {"O269": 1.85, "O142": 1.884, "O96": 1.935}, "bond_angles_degrees": [96.0, 112.9, 113.9], "iao_charge": 1.51, "iao_charge_in_the_clean_stack": 1.52}, {"atom": "Ga9", "bonds_angstrom": {"O247": 1.802, "O258": 1.813, "O77": 1.851, "O237": 1.881}, "bond_angles_degrees": [94.6, 99.1, 106.4, 114.1, 117.3, 125.7], "iao_charge": 1.08, "iao_charge_in_the_clean_stack": 1.06}, {"atom": "O104", "bonds_angstrom": {"Al186": 1.745, "Zn38": 1.947, "Zn24": 2.279, "Al146": 2.289}, "bond_angles_degrees": [88.3, 90.5, 97.9, 106.1, 108.9, 159.1], "iao_charge": -1.06, "iao_charge_in_the_clean_stack": -1.06}, {"atom": "Zn62", "bonds_angstrom": {"O81": 1.898, "O142": 1.907, "O114": 1.919, "O258": 2.299}, "bond_angles_degrees": [77.4, 81.2, 112.5, 120.3, 122.8, 125.2], "iao_charge": 1.52, "iao_charge_in_the_clean_stack": 1.52}, {"atom": "O239", "bonds_angstrom": {"Al163": 1.786, "Al180": 1.872, "Al166": 1.978, "Zn61": 2.244}, "bond_angles_degrees": [80.6, 94.5, 96.1, 101.4, 131.9, 142.5], "iao_charge": -0.95, "iao_charge_in_the_clean_stack": -1.07}, {"atom": "O101", "bonds_angstrom": {"Al192": 1.818, "Al144": 1.91, "Al146": 1.977}, "bond_angles_degrees": [94.2, 94.3, 159.0], "iao_charge": -0.91, "iao_charge_in_the_clean_stack": -0.89}], "distances_across_the_defect_angstrom": {"Al157–Zn48": 4.32, "Al163–Zn48": 4.62, "Al163–Al157": 6.61}, "new_bonds_angstrom": {"Zn61–O116": 2.16, "Zn62–O258": 2.3, "O70–Al164": 2.08, "O104–Al146": 2.29, "Al157–O230": 1.81, "Al163–O228": 1.77, "Al163–O239": 1.79, "Al166–O211": 2.21}, "broken_bonds_angstrom": {"Ga9–O104": 2.93, "Zn62–O239": 3.61, "O101–Al149": 2.67, "O116–Al163": 3.1, "Al167–O230": 2.91}, "largest_move_of_a_host_atom_angstrom": {"within 5 Å": 2.11, "beyond": 0.72}, "included_correction_for_periodic_images_eV": 0.24}], "passivated_in_HSE06": [{"charge": "+1", "net_spin_moment_mu_B": 0, "atoms": [{"atom": "F274", "bonds_angstrom": {"Al163": 1.721, "Zn48": 2.089}, "bond_angles_degrees": [117.1], "iao_charge": -0.59}, {"atom": "Ga3", "bonds_angstrom": {"O259": 1.823, "O102": 1.824, "O88": 1.884, "O140": 1.901}, "bond_angles_degrees": [86.9, 94.6, 103.3, 115.9, 117.2, 134.5], "iao_charge": 0.96, "iao_charge_in_the_clean_stack": 0.97}, {"atom": "O77", "bonds_angstrom": {"Ga4": 1.83, "Ga9": 1.867, "Zn38": 2.141}, "bond_angles_degrees": [101.8, 111.3, 131.1], "iao_charge": -0.88, "iao_charge_in_the_clean_stack": -0.79}, {"atom": "Ga9", "bonds_angstrom": {"O247": 1.78, "O258": 1.793, "O77": 1.867, "O237": 1.907}, "bond_angles_degrees": [96.7, 104.5, 107.5, 113.7, 114.1, 120.5], "iao_charge": 1.06, "iao_charge_in_the_clean_stack": 1.06}, {"atom": "O104", "bonds_angstrom": {"Al186": 1.771, "Zn38": 1.869, "Zn24": 2.132}, "bond_angles_degrees": [92.2, 112.0, 142.2], "iao_charge": -1.11, "iao_charge_in_the_clean_stack": -1.06}, {"atom": "Zn38", "bonds_angstrom": {"O104": 1.869, "O118": 1.944, "O102": 1.987, "O77": 2.141}, "bond_angles_degrees": [82.0, 87.0, 99.6, 105.0, 113.6, 146.0], "iao_charge": 1.51, "iao_charge_in_the_clean_stack": 1.51}, {"atom": "O269", "bonds_angstrom": {"Al192": 1.761, "Al146": 1.837, "Zn48": 1.876}, "bond_angles_degrees": [104.0, 107.9, 129.4], "iao_charge": -1.06, "iao_charge_in_the_clean_stack": -1.08}, {"atom": "O101", "bonds_angstrom": {"Al192": 1.896, "Al186": 1.95, "Al146": 2.032, "Al144": 2.096}, "bond_angles_degrees": [87.6, 89.0, 90.4, 92.3, 102.7, 177.8], "iao_charge": -0.88, "iao_charge_in_the_clean_stack": -0.89}], "new_bonds_angstrom": {"Zn38–O77": 2.14, "Zn48–F274": 2.09, "O70–Al164": 2.09, "O87–Al192": 2.14, "O101–Al186": 1.95, "Al157–O230": 1.86, "Al163–F274": 1.72}, "broken_bonds_angstrom": {"Ga3–O77": 2.59, "Ga9–O104": 2.91, "Zn38–O269": 2.98, "O101–Al149": 2.69, "Al181–O230": 2.63}, "largest_move_of_a_host_atom_angstrom": {"within 5 Å": 1.65, "beyond": 0.75}, "included_correction_for_periodic_images_eV": 0.04, "near_atoms_angstrom": {"F274": [0.0, 0.0, 0.0], "Al163": [1.48, -0.86, 0.21], "Zn48": [-1.5, -0.95, -1.1], "O234": [-1.06, -1.27, 2.26], "O96": [-0.26, -0.81, -2.68], "O116": [2.8, 0.27, -0.36], "O245": [1.57, -2.26, -0.81], "O257": [1.74, -1.3, 1.88], "O269": [-1.14, -2.68, -0.49], "O247": [-1.41, 2.77, -0.11], "Al161": [0.49, -0.97, 3.12], "Al192": [-1.47, -2.72, 1.25], "O137": [-0.72, 2.07, 2.6], "Al148": [-2.6, -0.39, 2.2], "Al185": [2.7, 1.85, -1.27], "O265": [-2.97, 1.18, 1.47], "O203": [1.76, 3.01, -0.46], "Al146": [0.38, -3.69, -0.67], "Zn24": [0.13, 4.04, -0.49], "O101": [0.04, -3.87, 1.32], "O258": [-2.75, 1.69, -2.56], "Ga9": [-2.24, 3.14, -1.64], "O237": [-0.72, 3.88, -2.54], "O104": [-1.33, -5.41, -0.35], "Al144": [1.66, -5.19, 1.45], "Al186": [-1.21, -5.36, 1.41], "O118": [-4.35, -3.51, -1.08], "O77": [-3.8, 4.14, -1.44], "Zn38": [-3.03, -4.93, -0.96], "O102": [-2.86, -4.8, -2.93], "Ga4": [-5.34, 3.78, -0.52], "O140": [-3.86, 3.4, -4.65], "Ga3": [-4.01, 5.11, -3.83], "O259": [5.25, 5.16, -3.28], "O88": [-3.63, -5.16, -5.52]}}], "higher_forms_with_the_passivant": {"charge +1": {"r²SCAN": [{"eV_higher": 0.39, "net_spin_moment_mu_B": 0, "new_bonds_angstrom": {"Al157–F274": 1.85, "Al163–F274": 1.81}}, {"eV_higher": 0.75, "net_spin_moment_mu_B": 0, "new_bonds_angstrom": {"Zn48–F274": 1.89, "Zn61–O116": 2.15, "Zn62–O258": 2.23, "O70–Al164": 2.03, "O87–Al192": 2.05, "O101–Al186": 1.92, "O104–Al146": 2.12, "Al148–F274": 1.91, "Al157–O230": 1.82, "Al163–O228": 1.77, "Al163–O239": 1.79, "Al166–O211": 2.25, "Al181–O246": 2.2}, "broken_bonds_angstrom": {"Ga9–O104": 2.94, "Zn62–O239": 3.65, "O101–Al149": 2.87, "O116–Al163": 3.09, "Al173–O201": 2.54, "Al181–O230": 2.73}}]}}, "charges_tried_and_not_held_with_the_passivant": {"r²SCAN": {"0": "an electron lay in the stack's own empty states, wholly or in part"}}, "run_times": ["r²SCAN relaxation in our DFT code, 44 runs (272 to 274 atoms): 41 to 766 s each on 16 vCPUs (AMD EPYC, Intel Xeon).", "search of the defect's forms with the learned potential PET-MAD, 6 runs (272 to 274 atoms): 315 to 952 s each on 16 vCPUs (AMD EPYC, Intel Xeon).", "r²SCAN single point with a search for lower states in our DFT code, 7 runs (272 to 274 atoms): 131 to 237 s each on 16 vCPUs (AMD EPYC).", "r²SCAN rough single points on the proposed forms in our DFT code, 13 runs (272 to 274 atoms): 40 to 199 s each on 16 vCPUs (AMD EPYC, Intel Xeon).", "relaxations with a learned potential, and not DFT, 10 runs (272 to 274 atoms): 10 to 19 s each on one shared H100.", "HSE06 relaxation in our DFT code, 5 runs (272 to 274 atoms): 357 to 560 s each on 16 vCPUs (AMD EPYC).", "HSE06 single point with a search for lower states in our DFT code (273 atoms): 607 s on 32 vCPUs (AMD EPYC).", "HSE06 relaxation in our DFT code, 3 runs (272 to 274 atoms): 17 to 18 s each on one H200.", "HSE06 relaxation in our DFT code, 2 runs (272 to 274 atoms): 409 to 2,142 s each on 32 vCPUs (AMD EPYC).", "HSE06 single point with a search for lower states in our DFT code, 2 runs (272 to 274 atoms): 38 to 47 s each on one H100.", "HSE06 single point with a search for lower states in our DFT code, 4 runs (272 to 274 atoms): 38 to 46 s each on one H200.", "HISS single point with a search for lower states in our DFT code, 3 runs (272 to 273 atoms): 50 to 60 s each on one H200.", "HISS single point with a search for lower states in our DFT code (273 atoms): 625 s on 32 vCPUs (AMD EPYC).", "HISS single point with a search for lower states in our DFT code (272 atoms): 55 s on one H100.", "TASK single point with a search for lower states in our DFT code, 4 runs (272 to 273 atoms): 135 to 275 s each on 16 vCPUs (AMD EPYC, Intel Xeon).", "HSE06 relaxation in our DFT code (274 atoms): 46 s on one H100."]}